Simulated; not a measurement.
{"formula": "Mn2Pt5Ga", "space_group": "Pbam", "property": "magnetic ground state among collinear orders", "method": {"name": "r²SCAN", "program": "dft", "known_error": "On metals of V to Ni other than oxides and halides in our tests, it told rightly whether a magnet has a net moment or is an antiferromagnet in 82 of 96, made strong magnets' net moments 14% too large on average, and gave moments to 13 of 22 that have no magnetic order. Its competing phases and elements may have used any of our builds. Put on one zero, their energies agreed within 0.13 meV per atom in nine of ten, but about one magnetic run in fifty ended in another state."}, "notes": ["The moments are spins alone, and a site's is that within a sphere whose radius is about 0.4 of its atom's shortest bond.", "A label such as Pt2 counts that element's sites, in the structure's order.", "The values with spin–orbit coupling rest on a further run, with no atom moved and the spins started along c. All the others leave it out.", "Plain r²SCAN's moments in the antiferromagnetic metals that we tested were about right where the measured ones are large, but 1 to 2 μB too high where those are about 2 μB or less. Plain r²SCAN also gives moments, small or large, to many metals that have no magnetic order."], "caution": "Some of these results are doubtful; see the notes after them.", "values": {"magnetic_order": "antiferromagnetic", "kind_of_order_is_decided_in_this_method": true, "net_moment_μB_per_formula_unit": 0.0, "site_moments_μB": {"Mn": [4.09, -4.09], "Pt2": [0.08, -0.08]}, "with_spin_orbit": {"sizes_of_spin_moments_μB": {"Mn": 4.08}}, "without_it_on_the_same_k_points": {"sizes_of_spin_moments_μB": {"Mn": 4.09}}, "list_of_orders": [{"order": "the ground state's order (spins opposed in none of the Mn–Mn pairs at 3.68 Å and all at 4.00 Å)", "energy_meV_per_magnetic_atom": -4.3}, {"order": "parallel spins", "energy_meV_per_magnetic_atom": 0}, {"order": "spins opposed in 1/4 of the Mn–Mn pairs at 3.68 Å and all at 4.00 Å", "energy_meV_per_magnetic_atom": 8.2}, {"order": "spins opposed in 2/3 of the Mn–Mn pairs at 3.68 Å and none at 4.00 Å", "energy_meV_per_magnetic_atom": 16.3}, {"order": "spins opposed in all of the Mn–Mn pairs at 3.68 Å and none at 4.00 Å", "energy_meV_per_magnetic_atom": 24}]}, "structure": {"cell": {"a": 5.485, "b": 10.822, "c": 4.004}, "sites": [["Mn", "4g", 0.2001, 0.1368, 0], ["Pt", "2b", 0, 0, 0.5], ["Pt", "4g", 0.2072, 0.3895, 0], ["Pt", "4h", 0.0482, 0.7424, 0.5], ["Ga", "2d", 0, 0.5, 0.5]], "relaxed_in": "r²SCAN", "starting_structure": "a calculated one from the Alexandria database"}, "ground_state": {"method": "r²SCAN", "program": "dft", "energy_above_hull_meV_per_atom": 0}, "notes_on_the_results": {"notes": ["By their coarse meshes of k-points, the list's energies can be several meV off.", "Spins are parallel out to 3.68 Å, and opposed in all of the Mn–Mn pairs at 4.00 Å and in none at 4.43 Å. The spins form alternating (001) layers, 4.0 Å apart.", "This is the lowest state found from 14 collinear starts. The list's distances and energies, per Mn, are from rougher runs with fewer k-points, on the structure relaxed from parallel spins. With the two compared states relaxed and with the full k-points, this state lies 4.8 meV per Mn below parallel spins. The list leaves out further states, from +16.6 up."]}}